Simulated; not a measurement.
{"formula": "PbVO3Cl", "space_group": "Pnma", "property": "electronic permittivity and Born charges", "method": {"name": "HSE06 perturbation theory, with the ions held, on the structure from r²SCAN+rVV10", "program": "dft", "known_error": "In our tests of HSE06 on 19 crystals without moments, the electronic permittivity was typically 2% from the measured one, and at worst 35% too low."}, "notes": ["The indices and the reflectance, at normal incidence, hold well below the gap and above the vibrations, and the polarisability is by Clausius and Mossotti's relation. A single permittivity is a mean over directions, and the single index and the reflectance follow from the mean electronic permittivity. The principal indices are listed lowest first, and the birefringence is their spread.", "Tensors have x along a and y in the plane of a and b, and a Born tensor is that of the atom at its site's listed position, with a row for each direction of the field. An element's sites are numbered in the structure's order.", "The structure's stability wasn't tested in HSE06.", "The values leave out spin–orbit coupling.", "The remaining notes are on the crystal's structure and ground state.", "In our tests on thirteen oxides of pentavalent V, the gap in r²SCAN was from 13% narrower than the measured one to 30% wider, and more often wider."], "values": {"electronic_permittivity": 4.89, "refractive_index": 2.21, "principal_refractive_indices": [2.13, 2.14, 2.356], "birefringence": 0.226, "reflectance_below_the_gap": 0.142, "electronic_polarisability_Å3_per_formula_unit": 12.6, "electronic_permittivity_tensor": [[4.54, 0, 0], [0, 5.55, 0], [0, 0, 4.58]], "born_charges_e": [{"site": "Pb", "mean": 3.67, "tensor": [[3.45, 0, 0.09], [0, 3.63, 0], [-0.08, 0, 3.95]]}, {"site": "V", "mean": 4.65, "tensor": [[3.64, 0, 0.18], [0, 6.86, 0], [0.07, 0, 3.46]]}, {"site": "O1", "mean": -1.7, "tensor": [[-1.79, 0, -1.1], [0, -0.78, 0], [-1.2, 0, -2.52]]}, {"site": "O2", "mean": -2.49, "tensor": [[-1.73, -0.51, 0.5], [-1.14, -3.85, -0.31], [0.69, -0.21, -1.88]]}, {"site": "Cl", "mean": -1.66, "tensor": [[-1.83, 0, -0.1], [0, -2.01, 0], [0.07, 0, -1.14]]}]}, "structure": {"cell": {"a": 10.026, "b": 5.247, "c": 7.093}, "sites": [["Pb", "4c", 0.1743, 0.25, 0.1051], ["V", "4c", 0.0287, 0.25, 0.5684], ["O", "4c", 0.1404, 0.25, 0.7313], ["O", "8d", 0.0894, 0.0061, 0.3875], ["Cl", "4c", 0.3951, 0.25, 0.4461]], "relaxed_in": "r²SCAN+rVV10", "starting_structure": "a measured one from the Crystallography Open Database"}, "ground_state": {"method": "r²SCAN+rVV10", "program": "dft", "energy_above_hull_meV_per_atom": 0, "magnetic_order": "none"}, "notes_on_the_results": {"notes": ["Light that passes straight through the layers has indices of 2.140 and 2.356, which differ by 0.216."]}, "run_times": {"this_property": ["HSE06 single point (24 atoms, 12 k-points): 25 s on 16 vCPUs (AMD EPYC).", "HSE06 DFPT permittivity and Born charges with their ground state (24 atoms, 12 k-points, further k-points of its own for the field's response): 94 s on 16 vCPUs (AMD EPYC).", "Together these used 32 vCPU-minutes."]}}